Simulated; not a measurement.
{"formula": "Ti3Nb2Ga", "space_group": "P-3m1", "property": "magnetic ground state among collinear orders", "method": {"name": "r²SCAN", "program": "dft", "known_error": "On metals with no moment on V to Ni or in an f shell in our tests, it told rightly whether a magnet has a net moment or is an antiferromagnet in 4 of 7, gave moments to 7 of 18 that have no magnetic order, and made weak magnets' moments several times too large. Its competing phases and elements may have used any of our builds. Put on one zero, their energies agreed within 0.13 meV per atom in nine of ten, but about one magnetic run in fifty ended in another state."}, "notes": ["The moments are spins alone, and a site's is that within a sphere whose radius is about 0.4 of its atom's shortest bond.", "A label such as Ti1 counts that element's sites, in the structure's order."], "caution": "Some of these results are doubtful; see the notes after them.", "values": {"magnetic_order": "antiferromagnetic", "kind_of_order_is_decided_in_this_method": true, "net_moment_μB_per_formula_unit": 0.0, "site_moments_μB": {"Ti1": [0.8, -0.8], "Ti2": [0.65, -0.65], "Nb": [0.32, -0.32]}, "list_of_orders": [{"order": "the ground state's order (spins opposed in none of the Nb–Ti2 pairs at 2.77 Å, all at 2.81 Å and all of the Ti1–Ti2 pairs at 3.15 Å)", "energy_meV_per_magnetic_atom": -31}, {"order": "spins opposed in all of the Ti1–Ti2 pairs at 3.15 Å (0.2 μB on Ti and 0.1 μB on Nb)", "energy_meV_per_magnetic_atom": 0}]}, "structure": {"cell": {"a": 4.579, "c": 5.586}, "sites": [["Ti", "1a", 0, 0, 0], ["Ti", "2d", "1/3", "2/3", 0.3082], ["Nb", "2d", "1/3", "2/3", 0.8117], ["Ga", "1b", 0, 0, 0.5]], "relaxed_in": "r²SCAN", "starting_structure": "a calculated one from the Alexandria database"}, "ground_state": {"method": "r²SCAN", "program": "dft", "energy_above_hull_meV_per_atom": 84}, "notes_on_the_results": {"notes": ["By their coarse meshes of k-points, the list's energies can be several meV off.", "Spins are opposed in all of the Ti1–Ti2 pairs at 3.15 Å and in all of the Ti2–Ti2 pairs at 3.40 Å. The spins form alternating (001) layers, 1.7 to 2.1 Å apart. Only some starts reach its moments, and DFT often gives such a metal moments that the real one lacks, so this one's may not be real.", "This is the lowest state found from 19 collinear starts. The list's distances and energies, per Ti, are from rougher runs with fewer k-points, on one structure close to the final one. With the two compared states relaxed and with the full k-points, this state lies 17.3 meV per Ti below the state without moments."]}}